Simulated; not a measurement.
{"formula": "SrSc2MgAu4", "space_group": "R-3m", "property": "Bader charges", "method": {"name": "r²SCAN, with Bader's analysis of the density", "program": "our DFT code", "known_error": "In our tests on over 100 crystals, our DFT code's and VASP's mean charges of an element differed by 0.01 e in the median, and by about 0.3 e at most, in perchlorates, where our DFT code's match a calculation with all the electrons."}, "notes": ["A Bader charge is not an oxidation state: in a salt it's usually smaller, and in an alloy it also counts how the atoms share the space.", "Our own script averages the atoms' charges, and gives any maximum of the density on a bond between two like atoms of a non-metal or metalloid to those atoms.", "Electrons between the atoms, as in an electride, count as an atom's unless the density has a maximum there.", "The values leave out spin–orbit coupling."], "values": {"mean_charges_e": {"Sr": 1.41, "Sc": 1.63, "Mg": 1.6, "Au": -1.57}, "mean_basin_volumes_Å3": {"Sr": 19.9, "Sc": 11.7, "Mg": 5.7, "Au": 31.5}}, "structure": {"cell": {"a": 4.693, "c": 27.539}, "sites": [["Sr", "3a", 0, 0, 0], ["Sc", "6c", 0, 0, 0.2348], ["Mg", "3b", 0, 0, 0.5], ["Au", "6c", 0, 0, 0.1305], ["Au", "6c", 0, 0, 0.4017]], "relaxed_in": "r²SCAN", "starting_structure": "a calculated one from the Alexandria database"}, "ground_state": {"method": "r²SCAN", "program": "our DFT code", "energy_above_hull_meV_per_atom": 70, "magnetic_order": "none"}, "run_times": {"this_property": ["Our DFT code, r²SCAN single point with Bader charges (8 atoms, 578 k-points): 43 s on 4 vCPUs (Intel Xeon)."]}}